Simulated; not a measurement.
{"formula": "ZrSnSi2O7", "space_group": "C2", "property": "relaxed structure and formation energy", "method": {"name": "r²SCAN", "program": "dft", "known_error": "On oxides and halides in our tests, it missed measured formation enthalpies by 0.07 eV per atom and volumes by 1% on average. Its competing phases and elements may have used any of our builds. Put on one zero, their energies agreed within 0.13 meV per atom in nine of ten, but about one magnetic run in fifty ended in another state."}, "notes": ["A learned potential took the relaxation's first steps, and DFT finished it. No distortion of lower symmetry was looked for, except any that an order of spins or orbitals brings, so the crystal may be unstable against one.", "The values with spin–orbit coupling rest on a further run, with no atom moved. All the others leave it out.", "The hull is built from a list of measured and predicted phases of these elements, in the same method. Most of those were relaxed by a learned potential and then loosely by DFT, which in a few left the potential's cell as it was.", "In our tests the cohesive energies of 22 transition metals missed by 0.4 eV per atom on average, and a compound carries its elements' errors in proportion.", "A label such as O1 counts that element's sites, in the structure's order.", "Our list of phases has no other structure of this formula, so none was compared.", "The gap in r²SCAN is typically 20 to 30% too narrow, by our tests."], "structure": {"cell": {"a": 7.02, "b": 8.729, "c": 4.664, "beta": 100.35}, "sites": [["Zr", "2a", 0, 0, 0], ["Sn", "2a", 0, 0.3923, 0], ["Si", "4c", 0.2116, 0.6828, 0.4285], ["O", "2b", 0, 0.6304, 0.5], ["O", "4c", 0.1375, 0.1949, 0.2633], ["O", "4c", 0.1836, 0.8407, 0.2375], ["O", "4c", 0.2082, 0.0462, 0.7556]], "relaxed_in": "r²SCAN", "before_relaxation": {"source": "a calculated one from the Open Quantum Materials Database", "space_group": "C2", "cell": {"a": 6.982, "b": 8.679, "c": 4.682, "beta": 100.46}, "sites": [["Zr", "2a", 0, 0, 0], ["Sn", "2a", 0, 0.3987, 0], ["Si", "4c", 0.2128, 0.682, 0.4303], ["O", "2b", 0, 0.6261, 0.5], ["O", "4c", 0.1363, 0.1949, 0.2612], ["O", "4c", 0.1859, 0.8408, 0.2387], ["O", "4c", 0.2102, 0.0426, 0.7544]]}}, "values": {"formation_energy_eV_per_atom": -2.845, "energy_above_hull_meV_per_atom": 100, "cohesive_energy_eV_per_atom": 6.32, "band_gap_eV": 3.49, "gap_is_direct": true, "least_direct_gap_eV": 3.49, "density_g_per_cm3": 4.47, "volume_Å3_per_atom": 12.78, "magnetic_order": "none", "formation_energy_with_spin_orbit_eV_per_atom": -2.842, "band_gap_with_spin_orbit_eV": 3.46, "least_direct_gap_with_spin_orbit_eV": 3.46, "dimensions_of_bonding": 3, "is_polar": true, "nearest_neighbours_Å": {"Si–O": 1.63, "Zr–O": 2.05, "Sn–O": 2.23}, "neighbours": {"Zr": "6 O (2 at 2.05, 2 at 2.08 and 2 at 2.22 Å) [ZrO₆ octahedron, angles 80 to 106°]", "Sn": "6 O (2 at 2.23, 2 at 2.54 and 2 at 2.69 Å, the nearest two 79° apart) [2 more O at 3.12 Å]", "Si": "4 O (3 at 1.63 and 1 at 1.64 Å) [SiO₄ tetrahedron, angles 106 to 115°]", "O1": "2 Si at 1.64 Å (148° apart)", "O2": "1 Si at 1.63 Å, 1 Zr at 2.22 Å and 1 Sn at 2.23 Å", "O3 and O4": "1 Si at 1.63 Å, 1 Zr at 2.05 to 2.08 Å (Si–O–Zr 142 to 149°) and 1 Sn at 2.54 to 2.69 Å"}, "shortest_distances_of_other_pairs_Å": {"Si–Si": 3.16, "Sn–Si": 3.4, "Zr–Sn": 3.42, "Zr–Si": 3.44}, "lowest_mixture_of_other_formulas": [{"formula": "ZrSiO4", "space_group": "I4_1/amd", "share_of_atoms": 0.545, "formation_energy_eV_per_atom": -3.422, "structure_is_from": "the Materials Project"}, {"formula": "SiO2", "space_group": "P3_221", "share_of_atoms": 0.273, "formation_energy_eV_per_atom": -3.021, "structure_is_from": "the Materials Project"}, {"formula": "SnO2", "space_group": "P4_2/mnm", "share_of_atoms": 0.136, "formation_energy_eV_per_atom": -1.869, "structure_is_from": "the Materials Project"}, {"formula": "Sn", "share_of_atoms": 0.045}], "energy_above_that_mixture_meV_per_atom": 100}, "notes_on_the_results": {"notes": ["Through its 6 O, Zr shares edges with 3 Sn, and corners with 6 Si. Through its 6 O, Sn shares edges with 3 Zr, and corners with 6 Si. Through its 4 O, Si shares corners with 3 Zr, 3 Sn and 1 Si (Si–O–Si 148°).", "The formation energy is relative to ω-Zr (lower in r²SCAN than its usual form), grey Sn, diamond Si and O₂ molecules.", "No moments survive from a start with parallel spins.", "The band gap is direct, at the zone-boundary point k = (0, 0, 0.5). Here k is in the reciprocal axes of the conventional cell."]}, "run_times": {"relaxation_and_ground_state": ["The learned potential PET-MAD, first guess at the structure, which DFT may not use (11 atoms): 16 s on 4 vCPUs (AMD EPYC).", "r²SCAN single point, 3 runs (11 atoms): from 5 s (48 k-points) to 17 s (288 k-points) on 4 vCPUs (AMD EPYC), summing to 30 s.", "r²SCAN relaxation (11 atoms, 75 k-points, 6 steps): 13 s on 4 vCPUs (AMD EPYC).", "r²SCAN single point with band energies, 2 runs (11 atoms, 75 k-points): 7 s (bands at 5 k-points) and 16 s (bands at 114 k-points) on 4 vCPUs (AMD EPYC).", "r²SCAN+SOC single point with band energies (11 atoms, 48 k-points, bands at 12 k-points): 8 s on 16 vCPUs (AMD EPYC).", "Together these used 7.6 vCPU-minutes."]}}